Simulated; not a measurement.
{"formula": "BaMnCoAs2", "space_group": "I-4m2", "property": "magnetic ground state among collinear orders", "method": {"name": "r²SCAN", "program": "dft", "known_error": "On metals of V to Ni other than oxides and halides in our tests, it told rightly whether a magnet has a net moment or is an antiferromagnet in 82 of 96, made strong magnets' net moments 14% too large on average, and gave moments to 13 of 22 that have no magnetic order. Its competing phases and elements may have used any of our builds. Put on one zero, their energies agreed within 0.13 meV per atom in nine of ten, but about one magnetic run in fifty ended in another state."}, "notes": ["The moments are spins alone, and a site's is that within a sphere whose radius is about 0.4 of its atom's shortest bond.", "r²SCAN puts the magnetic metals Cr, Fe and Co too low in energy beside many of their compounds, so one that has been made can seem unstable, most of all where that element is among its competing phases.", "Plain r²SCAN's moments in the antiferromagnetic metals that we tested were about right where the measured ones are large, but 1 to 2 μB too high where those are about 2 μB or less. Plain r²SCAN also gives moments, small or large, to many metals that have no magnetic order."], "caution": "Some of these results are doubtful; see the notes after them.", "structure": {"cell": {"a": 4.069, "c": 13.275}, "sites": [["Ba", "2a", 0, 0, 0], ["Mn", "2c", 0, 0.5, 0.25], ["Co", "2d", 0, 0.5, 0.75], ["As", "4e", 0, 0, 0.3559]], "relaxed_in": "r²SCAN", "starting_structure": "a calculated one from the Open Quantum Materials Database"}, "values": {"magnetic_order": "antiferromagnetic", "kind_of_order_is_decided_in_this_method": true, "net_moment_μB_per_formula_unit": 0.0, "site_moments_μB": {"Mn": [3.67, -3.67], "Co": [1.92, -1.92], "As": [0.09, -0.09, 0.0]}, "list_of_orders_from_another_structure_or_filling": [{"order": "the ground state's order (spins opposed in 3/4 of the Co–Mn pairs at 2.86 Å, half of the Co–Co pairs at 4.05 Å and all of the Co–Mn pairs at 6.59 Å)", "energy_meV_per_magnetic_atom": -174}, {"order": "spins opposed in half of the Co–Mn pairs at 2.86 Å, all of the Co–Co pairs at 4.05 Å and half of the Co–Mn pairs at 6.59 Å", "energy_meV_per_magnetic_atom": -174}, {"order": "Co opposed to Mn (spins opposed in all of the Co–Mn pairs at 2.86 Å, none of the Co–Co pairs at 4.05 Å and all of the Co–Mn pairs at 6.59 Å)", "energy_meV_per_magnetic_atom": -172}, {"order": "parallel spins", "energy_meV_per_magnetic_atom": 0}]}, "ground_state": {"method": "r²SCAN", "program": "dft", "energy_above_hull_meV_per_atom": 41}, "notes_on_the_results": {"notes": ["By their coarse meshes of k-points, the list's energies can be several meV off.", "The runs in the list of orders had another structure, spin state or filling of the orbitals than the ground state, so their energies don't measure the coupling of its spins.", "Spins are opposed in 3/4 of the Co–Mn pairs at 2.88 Å and in half of the Co–Co pairs at 4.07 Å.", "This is the lowest state found from ten collinear starts. The list's distances and energies, per Mn or Co atom, are from rougher runs with fewer k-points, on the structure to which parallel spins first relaxed. With the two compared states relaxed and with the full k-points, this state lies 165 meV per Mn or Co atom below parallel spins. The list leaves out further states, from −162 up.", "Parallel spins gain 31 meV per Mn or Co atom by a distortion that changes the crystal's symmetry, to which an opposed order led, and the comparison allows for that.", "In its magnetic order, a distortion strains the crystal by up to 1.0% and shifts atoms by up to 0.08 Å, which is averaged out in the structure that is given."]}}